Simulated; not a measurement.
{"formula": "K2SnCl2F4", "space_group": "I4/mmm", "property": "elastic stiffness", "method": {"name": "r²SCAN, from the stresses under strains of about 1% with the atoms relaxed, at 0 K", "program": "dft", "known_error": "In our tests of r²SCAN on semiconductors and insulators without moments, the bulk modulus was typically 6% from the measured one (167 crystals), and the shear modulus 4%, mostly too high (57)."}, "notes": ["The constants are the independent ones, in Voigt's notation, with x along a and y in the plane of a and b.", "The first three moduli are a polycrystal's, as Hill's means of Reuss's and Voigt's bounds, and they give the sound speeds and the Debye temperature. The hydrostatic bulk modulus is a single crystal's, in the limit of zero pressure. The minimum conductivity is Cahill's estimate of what vibrations alone would carry in the same solid fully disordered, at high temperature, and isn't the crystal's.", "An elastically stable crystal can still have unstable vibrations.", "The values leave out spin–orbit coupling.", "The remaining notes are on the crystal's structure and ground state.", "The gap of a halide in r²SCAN is typically 25 to 35% too narrow, by our tests."], "values": {"bulk_modulus_GPa": 19.0, "shear_modulus_GPa": 5.2, "young_modulus_GPa": 14.2, "poisson_ratio": 0.38, "elastically_stable": true, "elastic_constants_GPa": {"C11": 29.8, "C12": 9.5, "C13": 15.0, "C33": 34.7, "C44": 3.6, "C66": 3.2}, "density_g_per_cm3": 2.73, "hydrostatic_bulk_modulus_GPa": 18.8, "bulk_modulus_bounds_GPa": [18.8, 19.3], "shear_modulus_bounds_GPa": [4.6, 5.7], "universal_anisotropy_index": 1.3, "bulk_over_shear_modulus": 3.69, "young_moduli_along_x_y_z_GPa": [22.9, 22.9, 23.2], "linear_compressibilities_along_x_y_z_per_TPa": [21.6, 21.6, 10.2], "longitudinal_sound_speed_km_per_s": 3.08, "transverse_sound_speed_km_per_s": 1.37, "mean_sound_speed_km_per_s": 1.55, "debye_temperature_K": 162, "minimum_lattice_thermal_conductivity_W_per_m_K": 0.4}, "structure": {"cell": {"a": 6.935, "c": 8.701}, "sites": [["K", "4d", 0, 0.5, 0.25], ["Sn", "2a", 0, 0, 0], ["Cl", "4e", 0, 0, 0.2789], ["F", "8i", 0.2852, 0, 0]], "relaxed_in": "r²SCAN", "starting_structure": "a calculated one, made by putting other elements into a structure from the Materials Project or the Crystallography Open Database and relaxing it with the learned potential PET-OMat"}, "ground_state": {"method": "r²SCAN", "program": "dft", "energy_above_hull_meV_per_atom": 0, "magnetic_order": "none"}, "run_times": {"this_property": ["r²SCAN relaxation in a fixed cell for the elastic constants, 2 runs (9 atoms, 5×5×5 k-mesh): 9 s (5 steps) and 14 s (4 steps) on 16 vCPUs (Intel Xeon).", "r²SCAN relaxation in a fixed cell for the elastic constants, 3 runs (9 atoms, 5×5×5 k-mesh): from 15 s (3 steps) to 28 s (4 steps) on 4 vCPUs (Intel Xeon), summing to 71 s.", "Together these used 11 vCPU-minutes."]}}